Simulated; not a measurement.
{"formula": "LiCuMnCl4", "space_group": "Imma", "property": "a calculation that gave no result", "of": {"calculation": "magnetocrystalline anisotropy", "settings": {"functional": "r2SCAN", "self-consistent": false}}, "method": {"name": "magnetocrystalline anisotropy, for the crystal as relaxed in r²SCAN+U (U = 1.7 eV on Mn)", "program": "dft"}, "notes": ["The remaining notes are on the crystal's structure and ground state.", "r²SCAN binds monovalent Cu in halides too weakly against divalent Cu and the metal, by 0.3 to 0.5 eV for each Cu atom in our tests against measurement. So it makes the real CuCl, CuBr and CuI unstable, and halides with less Cu too stable.", "In our tests on five chlorides and bromides, the gap in r²SCAN with a U was up to 1.5 eV too narrow.", "r²SCAN+U can choose the wrong magnetic order, or give one to a crystal that really has none."], "structure": {"cell": {"a": 7.256, "b": 7.433, "c": 10.344}, "sites": [["Li", "4c", 0.25, 0.25, 0.25], ["Cu", "4e", 0, 0.25, 0.6423], ["Mn", "4a", 0, 0, 0], ["Cl", "8h", 0, 0.0133, 0.2423], ["Cl", "8i", 0.2439, 0.25, 1.0004]], "relaxed_in": "r²SCAN+U (U = 1.7 eV on Mn)", "starting_structure": "a calculated one, made by putting other elements into a structure from the Materials Project or the Crystallography Open Database and relaxing it with the learned potential PET-OMat"}, "ground_state": {"method": "r²SCAN+U", "program": "dft", "energy_above_hull_meV_per_atom": 14, "magnetic_order": "antiferromagnetic"}, "notes_on_the_results": {"notes": ["The anisotropy is not settled, since the spins' response to spin–orbit coupling comes out unstable. An unstable response may be the method's fault, or the calculated collinear order may be no minimum."]}, "run_times": {"this_calculation": ["r²SCAN single point with force-theorem magnetic anisotropy, stopped by an error, 3 runs (28 atoms, 24 k-points, spin-polarised): 81 s to 2.0 min each on 16 vCPUs (Intel Xeon), summing to 4.7 min."]}}